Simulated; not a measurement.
{"formula": "TaNb2B4", "space_group": "Immm", "property": "Bader charges", "method": {"name": "r²SCAN, with Bader's analysis of the density", "program": "our DFT code", "known_error": "In our tests on over 100 crystals, our DFT code's and VASP's mean charges of an element differed by 0.01 e in the median, and by about 0.3 e at most, in perchlorates, where our DFT code's match a calculation with all the electrons."}, "notes": ["Sites are numbered by element in the order of the structure's list, and are given only where an element's atoms differ by 0.05 e or more.", "A Bader charge is not an oxidation state: in a salt it's usually smaller, and in an alloy it also counts how the atoms share the space.", "Our own script averages the atoms' charges, and gives any maximum of the density on a bond between two like atoms of a non-metal or metalloid to those atoms.", "Electrons between the atoms, as in an electride, count as an atom's unless the density has a maximum there.", "The values leave out spin–orbit coupling."], "structure": {"cell": {"a": 3.141, "b": 3.292, "c": 14.081}, "sites": [["Ta", "2a", 0, 0, 0], ["Nb", "4j", 0.5, 0, 0.1849], ["B", "4i", 0, 0, 0.436], ["B", "4j", 0.5, 0, 0.3683]], "relaxed_in": "r²SCAN", "starting_structure": "a calculated one from the Open Quantum Materials Database"}, "values": {"mean_charges_e": {"Ta": 1.56, "Nb": 1.07, "B": -0.93}, "charges_of_unlike_sites_e": {"B1": -0.85, "B2": -1.0}, "mean_basin_volumes_Å3": {"Ta": 11.5, "Nb": 12.8, "B": 8.9}}, "ground_state": {"method": "r²SCAN", "program": "our DFT code", "energy_above_hull_meV_per_atom": 15, "magnetic_order": "none"}, "run_times": {"this_property": ["Our DFT code, r²SCAN single point with Bader charges (7 atoms, 1,296 k-points): 28 s on 4 vCPUs (AMD EPYC)."]}}